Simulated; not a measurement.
{"formula": "Ca2LaNi", "space_group": "Amm2", "property": "orbital make-up of the electronic states", "method": {"name": "r²SCAN, with Löwdin's projections of the states", "program": "our DFT code", "known_error": "In our tests on 61 crystals, our DFT code and VASP agreed within 0.05 eV on a centre and 1 point on a share nine times in ten, but another choice of orbitals often changes a share by 10 to 60% of itself, and typically moves a centre by 0.1 eV, or by 0.3 for an early metal's d and 0.7 for a metal's p."}, "notes": ["Our DFT code projects the states on free atoms' orbitals, made orthogonal by Löwdin's method, and our own script averages over energy, so counts and shares are approximate.", "A shell's centre is the mean energy of the middle 80% of its filled states, over all its element's atoms, and its marks are the means around their 10% and 90% points. Its count includes its share of the bonds, so a formally empty shell has one too.", "Energies are from the Fermi level, and states are counted down to −12 eV, or −17 for La 5d. A shell may have gaps between its marks, so its centre is a mean and needn't be a level. Weight in a distant band can pull a mark far out, and the centre too.", "Densities of states are of both spins, and are converged to about 5%, except beside narrow peaks and in dips. Those at the Fermi level are averaged over about 0.1 eV, so beside a steep edge they take in its tail.", "The rest of the states lies in shells that aren't named, such as most elements' outer s, or in no orbital, as between the atoms. Most metals' empty p shells aren't projected on, so their neighbours' counts and shares take in part of that weight.", "The empty d shell of Ca is projected on for the shares, and not for the counts.", "The d shells of Ca and La are wide enough to take in part of the neighbours' states, so their weight in the filled states and at the Fermi level can be too high.", "The f shell of La is empty in the free atom, so its count is mixed in from other states, and its weight in the filled states and at the Fermi level depends much on the projection."], "caution": "The crystal's structure or ground state is in some doubt; see the notes after the results.", "structure": {"cell": {"a": 3.738, "b": 4.141, "c": 16.929}, "sites": [["Ca", "2a", 0, 0, 0], ["Ca", "2b", 0.5, 0, 0.3321], ["La", "2a", 0, 0, 0.674], ["Ni", "2b", 0.5, 0, 0.1531]], "relaxed_in": "r²SCAN", "starting_structure": "a calculated one from the Alexandria database"}, "values": {"filled_shells": {"La 5d": {"electrons_per_atom": 2.7, "centre_eV": -1.74, "lower_mark_eV": -3.0, "upper_mark_eV": -0.3}, "La 4f": {"electrons_per_atom": 0.2, "centre_eV": -1.48, "lower_mark_eV": -2.3, "upper_mark_eV": -0.3}, "Ni 3d": {"electrons_per_atom": 8.9, "centre_eV": -1.95, "lower_mark_eV": -2.4, "upper_mark_eV": -1.5}}, "states_at_the_fermi_level_per_eV_per_atom": 0.78, "mean_states_per_eV_per_atom_in_ranges_from_the_fermi_level": {"−1.5 to 0 eV": 0.68, "−0.3 to 0 eV": 0.68, "0 to 0.3 eV": 0.88, "0 to 1.5 eV": 1.28}, "shares_at_the_fermi_level_percent": {"Ca 3d": 37, "La 5d": 27, "Ni 3d": 7, "La 4f": 3, "the rest": 26}, "states_at_the_fermi_level_per_eV_per_atom_of_its_element": {"Ca 3d": 0.58, "La 5d": 0.83, "La 4f": 0.093, "Ni 3d": 0.22}}, "ground_state": {"method": "r²SCAN", "program": "our DFT code", "energy_above_hull_meV_per_atom": 65, "magnetic_order": "none"}, "notes_on_the_results": {"notes": ["Within 1.5 eV of the Fermi level the density of states, per eV and atom and averaged over about 0.1 eV, is highest (1.84) at +0.95 eV. Within 1.5 eV of the Fermi level it is lowest (0.51) at −1.20 eV.", "The remaining notes are on the crystal's structure and ground state.", "Another structure of this formula, one built by analogy with a form of LaMg₂Ni, in space group Cmcm, lies 12 meV per atom below the crystal."]}, "run_times": {"this_property": ["Our DFT code, r²SCAN single point with density of states, 2 runs (4 atoms, 810 k-points, 4,608-point k-mesh for the density of states): 42 to 54 s each on 16 vCPUs (Intel Xeon).", "Of these, the runs added for the analysis of the shells (methods run: r²SCAN) used 11 vCPU-minutes.", "Of these, the runs added for the analysis of the Fermi level (methods run: r²SCAN) used 14 vCPU-minutes.", "A calculation may also rest on runs that weren't added for it."]}}